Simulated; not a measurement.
{"reaction": "MnF2 → MnF + F", "what": "Loss of F from manganese difluoride as a radical, in the gas", "about": "Each species is calculated as one uncharged molecule in vacuum, in its lowest form found, whatever its form in a real solid, liquid or vapour. Molecules are chosen to fill series, and some have never been made.", "series": ["Loss of F from MF2 as a radical, in the gas", "Loss of X from MnX2 as a radical, in the gas", "Loss of F from MnFₙ as a radical, in the gas"], "method": {"program": "The DFT code, in Gaussian basis sets, with all electrons and scalar relativity (X2C).", "structures": "Shapes, conformers and spins were searched with the learned potential OrbMol-v2. The lowest few of each spin were then relaxed in PBE0-D3(BJ), which also gave the harmonic vibrations. That used x2c-TZVPPall on C and H, and the energies' basis on other atoms.", "energies": "Single points on those structures, each with a search for lower electronic states, in x2c-TZVPPall (quadruple zeta from K on) with added diffuse functions, and with no counterpoise correction. Open shells are unrestricted, and so is a singlet where that lowers it. Each species has the spin that is lowest in ωB97M-V, which is the main method. ωB97M(2) is a double hybrid. Its second-order term can fail badly for a partly filled d shell, above all in the first row.", "CCSD(T)": "On restricted Hartree–Fock orbitals, in x2c-TZVPPall, plus MP2's change on going to x2c-QZVPPall with added diffuse functions. Hf to Hg instead have cc-pwCVTZ-PP and cc-pwCVQZ-PP, with core potentials. The valence is correlated, with any shells just under it, and the rest is frozen. It isn't extrapolated to a complete basis.", "thermal_terms": "An ideal gas at 1 bar, of rigid rotors with PBE0-D3(BJ)'s unscaled harmonic vibrations. The entropy of modes under about 100 cm⁻¹ is damped by Grimme's formula. Only one conformer counts, so entropies and free energies of floppy molecules are rough. All the methods share these terms, and the spin–orbit shift.", "charges_and_bond_orders": "Intrinsic charges and spin populations come from the DFT code's own form of intrinsic atomic orbitals, and bond orders are Wiberg–Mayer indices in similar orbitals.", "spin_orbit_coupling": "Only degenerate radicals' first-order lowering is counted, from their PBE0 orbitals, or for a free atom from the DFT code's built-in PBE atom."}, "check_against_measurements": "On 30 measured transition metals' bond enthalpies (nearly all to F, Cl or methyl, and none of them to Zr or Hf), ωB97M-V is off by a mean of 18 kJ/mol (4.8%), and passes the marks that were set beforehand. Its changes between like molecules are 23% off, and 47 of the 49 clear ones have the right sign. The other methods' mean errors are PBE0-D3(BJ) 3.7%, r²SCAN-D4 6.2%, ωB97M(2) 5.3%, CCSD(T) 3.8% on 25. CCSD(T)'s leaves out 1 case with a free Cu atom or opposed spins, withheld by a rule made after this check showed that such values can be far off.", "check_of_the_search": "Of 139 random reactions that were searched again, with 2.5 times the effort and other random starts, 0 of 263 species and 2 of 32 saddles came out over 4 kJ/mol lower. The largest fall in a barrier was 41 kJ/mol (13%). The reaction enthalpies moved by a mean of 0.1 kJ/mol (0.04%). That leaves out 1 whose repeat hadn't ended.", "products_less_reactants": {"enthalpy_at_298_K_kJ_per_mol": {"ωB97M-V": 541.0, "PBE0-D3(BJ)": 526.1, "r²SCAN-D4": 538.4, "ωB97M(2)": 532.4, "CCSD(T)": 538.4}, "agreement": "The 5 values agree on its sign. They span 15 kJ/mol, or 3% of ωB97M-V's.", "its_parts_kJ_per_mol": {"ωB97M-V electronic energy": 545.8, "spin–orbit shift": -1.7, "PBE0-D3(BJ) zero-point energy": -5.8, "heating to 298 K": 2.6}, "PBE0-D3(BJ)_entropy_at_298_K_J_per_mol_K": 130, "ωB97M-V_Gibbs_energy_at_1_bar_kJ_per_mol": {"298 K": 502, "500 K": 475, "700 K": 449}, "D3(BJ)_dispersion's_part_of_PBE0's_value_kJ_per_mol": 1.0}, "the_broken_bond_in_PBE0-D3(BJ)": {"ligand": "F", "distances_Å": {"Mn–F": 1.787}, "bond_order": 0.52, "relaxed_force_constant_N_per_m": 372, "ligand's_intrinsic_charge_e": -0.71, "ligand's_Bader_charge_e": -0.75, "electronic_energy_to_part_the_unrelaxed_fragments_kJ_per_mol": 532, "their_relaxation_afterwards_kJ_per_mol": {"the rest": -2, "the ligand": 0}}, "ceilings_on_the_rate": {"method": "A rough ceiling, as no path was searched: the equilibrium constant, times the rate at which the two products would rejoin if every collision of hard spheres 5 Å across did so, and at most kT/h. A barrier to rejoining, a change of spin or the need to line up makes the real rate lower, perhaps by powers of ten. It's the forward rate alone, in the high-pressure limit, so a small molecule at a reactor's pressure can be far slower, and a surface far faster. The rates aren't checked against measurements, and an error of 10 kJ/mol changes one 8-fold at 300 °C. The methods share their entropies, whose error can be tenfold too, and isn't in the spread.", "200 °C": {"log10_of_the_rate_per_s": {"ωB97M-V": -42.9, "PBE0-D3(BJ)": -41.3, "r²SCAN-D4": -42.6, "ωB97M(2)": -41.9, "CCSD(T)": -42.6}, "spread_across_methods_in_powers_of_ten": 1.6, "in_ωB97M-V": {"set_by": "the products' parting", "ΔH_kJ_per_mol": 541, "log10_of_the_prefactor_of_exp(−ΔH/RT)_per_s": 16.9}}, "300 °C": {"log10_of_the_rate_per_s": {"ωB97M-V": -32.5, "PBE0-D3(BJ)": -31.1, "r²SCAN-D4": -32.3, "ωB97M(2)": -31.7, "CCSD(T)": -32.3}, "spread_across_methods_in_powers_of_ten": 1.4, "in_ωB97M-V": {"set_by": "the products' parting", "ΔH_kJ_per_mol": 541, "log10_of_the_prefactor_of_exp(−ΔH/RT)_per_s": 16.8}}, "400 °C": {"log10_of_the_rate_per_s": {"ωB97M-V": -25.2, "PBE0-D3(BJ)": -24.0, "r²SCAN-D4": -25.0, "ωB97M(2)": -24.5, "CCSD(T)": -25.0}, "spread_across_methods_in_powers_of_ten": 1.1, "in_ωB97M-V": {"set_by": "the products' parting", "ΔH_kJ_per_mol": 541, "log10_of_the_prefactor_of_exp(−ΔH/RT)_per_s": 16.8}}}, "species": [{"species": "MnF2", "name": "manganese difluoride", "formula": "F2Mn", "spin": "sextet", "⟨S²⟩_in_ωB97M-V": 8.758, "spins_tried": ["doublet", "quartet", "sextet"], "starts_relaxed": {"by the learned potential": 22, "by DFT, until clearly higher": 9}, "in_PBE0-D3(BJ)": {"bonds_to_the_centre": [{"ligand": "F", "count": 2, "distances_Å": {"Mn–F": 1.787}, "bond_order": 0.52, "relaxed_force_constant_N_per_m": 372, "ligand's_intrinsic_charge_e": -0.71}], "angles_degrees": {"F–Mn–F": [180]}, "centre's_charge_e": {"intrinsic": 1.43, "Bader": 1.5}, "centre's_intrinsic_spin_population": 4.86, "dipole_moment_D": 0.0, "highest_filled_level_eV": -8.75, "orbital_gap_eV": 6.09, "zero_point_energy_kJ_per_mol": 9.5, "entropy_at_298_K_J_per_mol_K": 271, "strongest_harmonic_infrared_bands_[cm⁻¹,km/mol]": [[129, 85], [738, 237]], "atoms_Å": "Mn 0.000 0.000 0.000; F 1.672 -0.153 0.613; F -1.672 0.153 -0.614"}}, {"species": "MnF", "name": "manganese monofluoride", "formula": "FMn", "spin": "septet", "⟨S²⟩_in_ωB97M-V": 12.002, "spins_tried": ["singlet", "triplet", "quintet", "septet"], "electronic_energies_of_other_low_spins_over_this_one_kJ_per_mol": {"broken-symmetry quintet (a mixture of spins, with ⟨S²⟩ = 6.76 in ωB97M-V)": {"ωB97M-V": 22.9, "PBE0-D3(BJ)": 64.5, "r²SCAN-D4": 78.7, "ωB97M(2)": 51.4}}, "starts_relaxed": {"by the learned potential": 32, "by DFT, until clearly higher": 4}, "in_PBE0-D3(BJ)": {"bonds_to_the_centre": [{"ligand": "F", "count": 1, "distances_Å": {"Mn–F": 1.83}, "bond_order": 0.45, "relaxed_force_constant_N_per_m": 317, "ligand's_intrinsic_charge_e": -0.81}], "centre's_charge_e": {"intrinsic": 0.81, "Bader": 0.78}, "centre's_intrinsic_spin_population": 5.81, "dipole_moment_D": 2.53, "highest_filled_level_eV": -5.8, "orbital_gap_eV": 3.56, "zero_point_energy_kJ_per_mol": 3.7, "entropy_at_298_K_J_per_mol_K": 242, "strongest_harmonic_infrared_bands_[cm⁻¹,km/mol]": [[618, 141]], "atoms_Å": "Mn 0.000 0.000 0.000; F 0.526 0.506 1.678"}}, {"species": "F", "name": "fluorine atom", "formula": "F", "smiles": "[F]", "spin": "doublet", "⟨S²⟩_in_ωB97M-V": 0.752}], "run_times": ["search over shapes, conformers and spins, with the learned potential OrbMol-v2, 2 runs (2 to 3 atoms): 13 to 16 s each on 4 vCPUs (AMD EPYC).", "PBE0-D3(BJ) relaxations and vibrations, in the DFT code, 3 runs (1 to 3 atoms): 4 to 583 s each on 4 vCPUs (AMD EPYC).", "single points in four functionals, with PBE0's charges and bond orders, in the DFT code, 4 runs (1 to 3 atoms): 3 to 36 s each on 4 vCPUs (AMD EPYC).", "CCSD(T) in a triple-zeta basis, and MP2 in a quadruple-zeta one, in the DFT code, 3 runs (1 to 3 atoms): 4 to 19 s each on 4 vCPUs (AMD EPYC).", "PBE0-D3(BJ) single points of the two unrelaxed fragments, in the DFT code (2 atoms): 7 s on 4 vCPUs (AMD EPYC)."]}